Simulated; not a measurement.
{"formula": "C22H24S2", "space_group": "P-1", "property": "electric field gradients and quadrupole couplings", "method": {"name": "r²SCAN+rVV10", "program": "dft", "known_error": "In our tests on 74 crystals, 83 quadrupole couplings of various elements lay typically 10% from the measured ones, and within 25% four times in five, though small ones can be far off."}, "notes": ["The gradients are for atoms at rest. Vzz is the tensor's principal value of largest size. A coupling is the size of eQVzz/h, for the isotope's tabulated quadrupole moment Q (Stone, IAEA, INDC(NDS)-0833, 2021). A site's number counts its element's sites in the structure's order.", "Our tests had no ²H. Where water or a CH₃, NH₃ or NH₄ group turns, a measured coupling is an average, and can be far smaller.", "The remaining notes are on the crystal's structure and ground state.", "In a crystal of molecules, the gap in r²SCAN+rVV10 was typically 35 to 45% narrower than by G₀W₀ in our tests."], "caution": "Some of these results are doubtful; see the notes after them.", "values": {"sites": {"C1": {"Vzz_1e21_V_per_m2": 2.12, "asymmetry": 0.25}, "C2": {"Vzz_1e21_V_per_m2": 2.41, "asymmetry": 0.31}, "C3": {"Vzz_1e21_V_per_m2": 2.38, "asymmetry": 0.25}, "C4": {"Vzz_1e21_V_per_m2": 2.72, "asymmetry": 0.18}, "C5": {"Vzz_1e21_V_per_m2": -0.34, "asymmetry": 0.86}, "C6": {"Vzz_1e21_V_per_m2": -2.53, "asymmetry": 0.15}, "C7": {"Vzz_1e21_V_per_m2": 0.35, "asymmetry": 0.28}, "C8": {"Vzz_1e21_V_per_m2": 1.7, "asymmetry": 0.64}, "C9": {"Vzz_1e21_V_per_m2": -0.7, "asymmetry": 0.5}, "C10": {"Vzz_1e21_V_per_m2": -0.39, "asymmetry": 0.76}, "C11": {"Vzz_1e21_V_per_m2": -1.83, "asymmetry": 0.58}, "H1": {"Vzz_1e21_V_per_m2": 2.88, "asymmetry": 0.08, "isotope": "2H", "quadrupole_coupling_size_MHz": 0.199, "highest_NQR_line_MHz": 0.153}, "H2": {"Vzz_1e21_V_per_m2": 2.72, "asymmetry": 0.02, "isotope": "2H", "quadrupole_coupling_size_MHz": 0.188, "highest_NQR_line_MHz": 0.142}, "H3": {"Vzz_1e21_V_per_m2": 2.79, "asymmetry": 0.03, "isotope": "2H", "quadrupole_coupling_size_MHz": 0.193, "highest_NQR_line_MHz": 0.146}, "H4": {"Vzz_1e21_V_per_m2": 2.91, "asymmetry": 0.07, "isotope": "2H", "quadrupole_coupling_size_MHz": 0.201, "highest_NQR_line_MHz": 0.155}, "H5": {"Vzz_1e21_V_per_m2": 2.73, "asymmetry": 0.02, "isotope": "2H", "quadrupole_coupling_size_MHz": 0.189, "highest_NQR_line_MHz": 0.143}, "H6": {"Vzz_1e21_V_per_m2": 2.81, "asymmetry": 0.02, "isotope": "2H", "quadrupole_coupling_size_MHz": 0.194, "highest_NQR_line_MHz": 0.147}, "H7": {"Vzz_1e21_V_per_m2": 2.9, "asymmetry": 0.08, "isotope": "2H", "quadrupole_coupling_size_MHz": 0.2, "highest_NQR_line_MHz": 0.154}, "H8": {"Vzz_1e21_V_per_m2": 2.84, "asymmetry": 0.02, "isotope": "2H", "quadrupole_coupling_size_MHz": 0.196, "highest_NQR_line_MHz": 0.148}, "H9": {"Vzz_1e21_V_per_m2": 2.73, "asymmetry": 0.03, "isotope": "2H", "quadrupole_coupling_size_MHz": 0.189, "highest_NQR_line_MHz": 0.143}, "H10": {"Vzz_1e21_V_per_m2": 2.75, "asymmetry": 0.02, "isotope": "2H", "quadrupole_coupling_size_MHz": 0.19, "highest_NQR_line_MHz": 0.144}, "H11": {"Vzz_1e21_V_per_m2": 2.7, "asymmetry": 0.02, "isotope": "2H", "quadrupole_coupling_size_MHz": 0.187, "highest_NQR_line_MHz": 0.141}, "H12": {"Vzz_1e21_V_per_m2": 2.73, "asymmetry": 0.02, "isotope": "2H", "quadrupole_coupling_size_MHz": 0.189, "highest_NQR_line_MHz": 0.143}, "S": {"Vzz_1e21_V_per_m2": 18.5, "asymmetry": 0.96, "Vzz_axis": "at 43° to its shortest bond (to C)", "isotope": "33S", "quadrupole_coupling_size_MHz": 31.0, "highest_NQR_line_MHz": 17.7}}}, "structure": {"cell": {"a": 4.435, "b": 7.508, "c": 13.324, "alpha": 88.09, "beta": 81.08, "gamma": 82.51}, "sites": [["C", "2i", 0.0066, 0.1677, 0.1193], ["C", "2i", 0.0439, 0.5012, 0.2035], ["C", "2i", 0.1493, 0.6151, 0.7472], ["C", "2i", 0.1723, 0.7816, 0.7886], ["C", "2i", 0.2067, 0.03, 0.6584], ["C", "2i", 0.2021, 0.2836, 0.0693], ["C", "2i", 0.2245, 0.2919, 0.5337], ["C", "2i", 0.2224, 0.4527, 0.1101], ["C", "2i", 0.3751, 0.9084, 0.732], ["C", "2i", 0.3978, 0.1693, 0.6048], ["C", "2i", 0.4331, 0.5462, 0.0434], ["H", "2i", -0.007, 0.0386, 0.0873], ["H", "2i", -0.0083, 0.0971, 0.7004], ["H", "2i", 0.0205, 0.3696, 0.5754], ["H", "2i", 0.0558, 0.6304, 0.2359], ["H", "2i", 0.1374, 0.947, 0.6019], ["H", "2i", 0.1471, 0.2145, 0.4767], ["H", "2i", 0.2904, 0.577, 0.6751], ["H", "2i", 0.3681, 0.3869, 0.493], ["H", "2i", 0.4527, 0.9921, 0.7861], ["H", "2i", 0.39, 0.8993, 0.4377], ["H", "2i", 0.4699, 0.2498, 0.662], ["H", "2i", 0.4184, 0.1674, 0.3097], ["S", "2i", 0.4421, 0.2452, 0.9531]], "relaxed_in": "r²SCAN+rVV10", "starting_structure": "a measured one from the Crystallography Open Database"}, "ground_state": {"method": "r²SCAN+rVV10", "program": "dft", "energy_above_hull_meV_per_atom": 94, "magnetic_order": "none"}, "notes_on_the_results": {"notes": ["By Löwdin's projections, S's p orbital along the axis of Vzz holds 0.96 electrons, and the two across it 1.53 each on average. These counts move charge from anions to cations, so they compare only between sites with like neighbours, and to about 0.03 electron. In our tests such counts followed large changes of a gradient, but not always those of about 10%.", "Where the asymmetry is near 1, Vzz's sign and axis say little.", "The remaining notes are on the crystal's structure and ground state.", "Its volume ends 8% smaller than in the measured structure from which it began. The calculation leaves out thermal and zero-point expansion."]}, "run_times": {"this_property": ["r²SCAN+rVV10 single point with electric field gradients (48 atoms, 100 k-points): 18 s on 16 vCPUs (AMD EPYC).", "r²SCAN+rVV10 single point (48 atoms, 100 k-points): 27 s on 16 vCPUs (AMD EPYC).", "Together these used 12 vCPU-minutes."]}}